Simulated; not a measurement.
{"formula": "GaNbO4", "space_group": "P2/c", "property": "vacancy", "of": {"defect": "Ga vacancy", "charge": 0}, "method": {"name": "r²SCAN supercell, relaxed in a fixed cell", "program": "dft", "known_error": "In 25 pure metals the vacancy's energy was 0.3 eV from the measured one on average and up to 1.1 eV off, and five vacancies other than O's in compounds with a gap were 0.2 to 1.1 eV too low; no alloy or metallic compound was checked, and of magnetic compounds only two oxides, whose O vacancies were 0.3 and 0.9 eV too high."}, "notes": ["It is in a supercell of 96 atoms that repeats every 10.8 Å.", "In the compound the chemical potential of Ga is at most its element's, and wherever it is lower, the vacancy costs less by as much.", "Only the neutral defect was calculated, though in a crystal with a gap a charged one may cost less.", "The remaining notes are on the crystal's structure and ground state.", "In a wide-gap oxide of Ti, V, Nb, Ta, Mo or W, the gap in r²SCAN is typically 0 to 15% below the measured edge of absorption, by our tests."], "caution": "Some of these results are doubtful; see the notes after them.", "structure": {"cell": {"a": 4.612, "b": 5.575, "c": 4.95, "beta": 90.89}, "sites": [["Ga", "2e", 0, 0.1657, 0.25], ["Nb", "2f", 0.5, 0.6849, 0.25], ["O", "4g", 0.2287, 0.1135, 0.9224], ["O", "4g", 0.2717, 0.3862, 0.4205]], "relaxed_in": "r²SCAN", "starting_structure": "a calculated one from the Alexandria database"}, "values": {"formation_energy_with_its_atom_put_in_its_element_eV": 9.14, "the_same_with_no_atom_moved_eV": 11.58, "element_as": "α-Ga (space group Cmce)", "change_of_net_moment_muB": 1.0}, "ground_state": {"method": "r²SCAN", "program": "dft", "energy_above_hull_meV_per_atom": 0, "magnetic_order": "none"}, "notes_on_the_results": {"notes": ["Relaxing moves the nearest atoms: 6 O by between 0.12 Å inwards and 0.28 Å outwards. That counts only the distance from the site, and the whole move is up to 0.74 Å. The distances that shorten by 0.4 Å or more, to under 3.6 Å, are 1 O–O from 2.69 to 1.31 Å, 2 Nb–O from 3.63 to 3.18 Å, 2 Ga–O from 3.49 to 3.01 Å and 2 O–O from 3.98 to 3.29 Å.", "The crystal's gap in r²SCAN is 3.59 eV, and the vacancy leaves 1.0 empty states in it, about 1.3 eV above the valence band.", "Many real oxides, nitrides and halides trap a hole on one or two anions beside a cation's vacancy, and a functional without exact exchange tends to spread it. So such a vacancy's empty levels may lie much deeper in the gap, and nothing here shows that it is a shallow acceptor.", "A learned potential (PET-OMat) gave DFT its first guess. It also pushed the atoms around this vacancy to look for other minima, and the lowest that it reached in that way led DFT to the form that counts. Such a search can miss a still lower one. Seven further starting structures for DFT had a new bond between two of the vacancy's anions, or one anion moved into the empty site. Those gave no clearly lower form. Also relaxed: the same site from a starting structure with bonded anions, 0.15 eV higher (its largest move is O's 1.40 Å, its shortest new contact is O–O at 1.32 Å and its highest filled level lies about 0.5 eV above the valence band); the same site from a starting structure with an anion in the empty site, 0.24 eV higher (its largest move is O's 1.05 Å, its shortest new contact is O–O at 1.30 Å and its highest filled level lies about 0.5 eV above the valence band); the same site from a starting structure with bonded anions, 0.30 eV higher (its largest move is O's 1.41 Å, its shortest new contact is O–O at 1.31 Å and its highest filled level lies about 0.4 eV above the valence band); the same site from a starting structure with bonded anions, 0.92 eV higher; the same site from its first guess, 1.37 eV higher."]}, "run_times": {"this_property": ["The learned potential PET-OMat, relaxations of a supercell with a vacancy (95 atoms, 1 defect position): 80 s on 16 vCPUs (AMD EPYC).", "r²SCAN relaxation in a fixed cell, 19 runs (9 k-points): from 40 s (95 atoms, 5 steps) to 5.6 min (95 atoms, spin-polarised, 10 steps) on 16 vCPUs (Intel Xeon), summing to 54 min.", "r²SCAN single point, 22 runs (95 atoms, spin-polarised): from 40 s (9 k-points) to 2.3 min (16 k-points) on 16 vCPUs (Intel Xeon), summing to 34 min.", "r²SCAN single point, 2 runs (12 atoms): 9 s (72 k-points) and 12 s (128 k-points) on 4 vCPUs (Intel Xeon).", "Together these used 24 vCPU-hours.", "Its runs, timed or not, include those on the perfect crystal, but not any shared ones behind its element's energy."]}}